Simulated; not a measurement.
{"formula": "K2Li3FeO4", "space_group": "P2_1/c", "property": "magnetic ground state among collinear orders", "method": {"name": "r²SCAN+U (U = 2.5 eV on Fe)", "program": "dft", "known_error": "On oxides and halides with a U in our tests, it told rightly whether a magnet has a net moment or is an antiferromagnet in 158 of 184, missed measured ordered moments by 0.3 μB on average, and gave an order to 10 of 11 that really have none. Its competing phases and elements may have used one too. Put on one zero, their energies agreed within 0.13 meV per atom in nine of ten, but about one magnetic run in fifty ended in another state."}, "notes": ["The moments are spins alone, and a site's is that within a sphere whose radius is about 0.4 of its atom's shortest bond.", "A label such as O1 counts that element's sites, in the structure's order.", "In our tests on oxides, the gap in r²SCAN with a U missed measured ones by 0.5 eV on average, and was about as often too wide as too narrow."], "caution": "Some of these results are doubtful; see the notes after them.", "structure": {"cell": {"a": 5.546, "b": 8.745, "c": 10.975, "beta": 111.3}, "sites": [["K", "4e", 0.2019, 0.007, 0.3605], ["K", "4e", 0.2182, 0.2257, 0.6081], ["Li", "4e", 0.1194, 0.7386, 0.7007], ["Li", "4e", 0.1256, 0.0079, 0.9286], ["Li", "4e", 0.404, 0.5349, 0.2967], ["Fe", "4e", 0.4001, 0.712, 0.563], ["O", "4e", 0.2426, 0.549, 0.6225], ["O", "4e", 0.2418, 0.1763, 0.8553], ["O", "4e", 0.265, 0.6895, 0.3791], ["O", "4e", 0.2803, 0.6063, 0.1154]], "relaxed_in": "r²SCAN+U (U = 2.5 eV on Fe)", "starting_structure": "a calculated one from the Materials Project"}, "values": {"magnetic_order": "antiferromagnetic", "kind_of_order_is_decided_in_this_method": true, "net_moment_μB_per_formula_unit": 0.0, "site_moments_μB": {"Fe": [3.71, -3.71], "O1": [0.19, -0.19], "O2": [0.17, -0.17], "O3": [0.17, -0.17], "O4": [0.19, -0.19]}, "list_of_orders": [{"order": "the ground state's order (spins opposed in all of the Fe–Fe pairs at 4.24 Å, all at 5.44 Å, all at 5.53 Å and 1/3 at 5.55 Å)", "energy_meV_per_magnetic_atom": -2.6}, {"order": "spins opposed in all of the Fe–Fe pairs at 4.24 Å, all at 5.44 Å, none at 5.53 Å and 2/3 at 5.55 Å", "energy_meV_per_magnetic_atom": -2.4}, {"order": "spins opposed in all of the Fe–Fe pairs at 4.24 Å, none at 5.44 Å, half at 5.53 Å and 2/3 at 5.55 Å", "energy_meV_per_magnetic_atom": -2.2}, {"order": "spins opposed in none of the Fe–Fe pairs at 4.24 Å, none at 5.44 Å, none at 5.53 Å and all at 5.55 Å", "energy_meV_per_magnetic_atom": -1.9}, {"order": "parallel spins", "energy_meV_per_magnetic_atom": 0}]}, "ground_state": {"method": "r²SCAN+U", "program": "dft", "energy_above_hull_meV_per_atom": 0}, "notes_on_the_results": {"notes": ["By their coarse meshes of k-points, the list's energies can be several meV off.", "Spins are opposed in all of the Fe–Fe pairs at 4.24 Å and in all at 5.44 Å. The spins form alternating (111) layers, 1.6 to 2.1 Å apart.", "This is the lowest state found from 14 collinear starts. The list's distances and energies, per Fe, are from rougher runs with fewer k-points, on the structure relaxed from parallel spins. With the full k-points, and relaxed only where that promised a gain, this state lies 2.6 meV per Fe below parallel spins. Relaxing this order promised next to no gain, so its structure is the one to which the parallel start relaxed. The list leaves out further states, from −1.9 up."]}}